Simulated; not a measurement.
{"formula": "SrGaNbO5", "space_group": "C2/c", "property": "dielectric response", "method": {"name": "r²SCAN perturbation theory, at 0 K", "program": "dft"}, "notes": ["The indices and the reflectance, at normal incidence, hold well below the gap and above the vibrations, and the polarisability is by Clausius and Mossotti's relation. A single permittivity is a mean over directions, and the single index and the reflectance follow from the mean electronic permittivity. The principal indices are listed lowest first, and the birefringence is their spread.", "Tensors have x along a and y in the plane of a and b, and a Born tensor is that of the atom at its site's listed position, with a row for each direction of the field. An element's sites are numbered in the structure's order.", "The listed frequencies are harmonic, at Γ and transverse, with each degenerate set given once, and a negative one is imaginary. Stability away from Γ wasn't calculated.", "The remaining notes are on the crystal's structure and ground state.", "In a wide-gap oxide of Ti, V, Nb, Ta, Mo or W, the gap in r²SCAN is typically 0 to 15% below the measured edge of absorption, by our tests."], "caution": "Some of these results are doubtful; see the notes after them.", "values": {"static_permittivity": null, "electronic_permittivity": 4.17, "ionic_permittivity": null, "refractive_index": 2.04, "principal_refractive_indices": [2.009, 2.01, 2.102], "birefringence": 0.092, "reflectance_below_the_gap": 0.117, "electronic_polarisability_Å3_per_formula_unit": 13.4, "static_permittivity_tensor": null, "electronic_permittivity_tensor": [[4.05, 0, -0.07], [0, 4.04, 0], [-0.07, 0, 4.41]], "born_charges_e": [{"site": "Sr", "mean": 2.5, "tensor": [[2.59, 0, 0.26], [0, 2.65, 0], [0.31, 0, 2.26]]}, {"site": "Ga", "mean": 3.24, "tensor": [[3.05, 0, 0.72], [0, 3.64, 0], [-0.11, 0, 3.04]]}, {"site": "Nb", "mean": 7.26, "tensor": [[6.93, 0.11, -1.09], [0.64, 6.21, -0.01], [-0.29, 0.76, 8.65]]}, {"site": "O1", "mean": -3.13, "tensor": [[-1.95, 0, 2.0], [0, -1.72, 0], [2.0, 0, -5.72]]}, {"site": "O2", "mean": -2.39, "tensor": [[-1.81, 0.1, 0.09], [-0.07, -3.25, -0.78], [0.06, -0.9, -2.1]]}, {"site": "O3", "mean": -2.55, "tensor": [[-3.5, -0.79, -1.04], [-0.97, -2.14, -0.41], [-1.01, -0.44, -2.01]]}], "infrared_active_frequencies_cm-1": [-23, 68, 136, 136, 163, 189, 191, 230, 257, 258, 264, 296, 305, 354, 362, 387, 415, 419, 474, 498, 573, 599, 642, 763], "permittivity_that_each_adds": null, "other_optical_frequencies_cm-1": [65, 98, 132, 149, 182, 198, 218, 240, 287, 325, 353, 385, 415, 423, 470, 488, 623, 636, 645, 816, 884], "highest_polar_longitudinal_frequency_cm-1": 801}, "structure": {"cell": {"a": 6.91, "b": 9.245, "c": 7.484, "beta": 113.98}, "sites": [["Sr", "4e", 0, 0.3299, 0.25], ["Ga", "4e", 0, 0.6865, 0.25], ["Nb", "4a", 0, 0, 0], ["O", "4e", 0, 0.0617, 0.25], ["O", "8f", 0.0965, 0.2013, 0.6], ["O", "8f", 0.2003, 0.4401, 0.913]], "relaxed_in": "r²SCAN", "starting_structure": "a calculated one from the Alexandria database"}, "ground_state": {"method": "r²SCAN", "program": "dft", "energy_above_hull_meV_per_atom": 9, "magnetic_order": "none"}, "notes_on_the_results": {"notes": ["The static permittivity is too unsure to count as a result. A polar vibration, at 23i cm⁻¹, is too near zero to tell whether the crystal would distort, since for such a vibration a real frequency under 33 cm⁻¹ can't be told from an imaginary one. From the electrons and the real vibrations alone, the static permittivity would be 15.0 along b, and from 18.7 to 20.8 in the plane of a and c, with a mean of 18.2. That leaves out a polar vibration that came out imaginary or at zero, so a real crystal's value may be far higher for a field along that vibration's dipole.", "The lowest optical vibration's kinetic energy is 64% Nb, 22% O and 14% Ga, and the highest one's 98% O.", "By site, the lowest vibration's kinetic energy is 64% Nb, 15% O3 and 14% Ga.", "The structure's symmetry forbids piezoelectricity."], "on_the_method": {"known_error": "In our tests against measurements, in r²SCAN, electronic permittivities under 5, in transition metals' compounds, were typically 10% off (4 crystals)."}}, "run_times": {"this_property": ["r²SCAN DFPT Γ-point phonons, permittivity and Born charges with their ground state (16 atoms, 45 k-points, further k-points of its own for the field's response): 22 s on 16 vCPUs (AMD EPYC).", "r²SCAN DFPT Γ-point phonons with their ground state (16 atoms, 180 k-points): 59 s on 16 vCPUs (AMD EPYC).", "Together these used 22 vCPU-minutes."]}}